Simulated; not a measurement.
{"formula": "LaInO3", "space_group": "P6_3/mmc", "property": "spin–orbit splittings at the band edges", "method": {"name": "r²SCAN with spin–orbit coupling", "program": "dft", "known_error": "In our tests on 11 semiconductors with no atom heavier than tellurium, r²SCAN's split-off energies were typically 5% under the measured ones (in Carrier and Wei, arXiv:cond-mat/0403409), while its gaps are usually too narrow, and its spin splittings have had only one test against measurement (Sakano et al., arXiv:1205.3005)."}, "notes": ["The bands, and so the gap, were made self-consistent with spin–orbit coupling, with no atom moved.", "The crystal has an inversion, which with time reversal keeps every level twofold, so no band's spins are split.", "Coordinates of k are in the reciprocal axes of the conventional cell.", "The remaining notes are on the crystal's structure and ground state.", "The gap in r²SCAN is typically 20 to 30% too narrow, by our tests."], "structure": {"cell": {"a": 3.837, "c": 12.318}, "sites": [["La", "2a", 0, 0, 0], ["In", "2c", "1/3", "2/3", 0.25], ["O", "2b", 0, 0, 0.25], ["O", "4f", "1/3", "2/3", 0.0818]], "relaxed_in": "r²SCAN", "starting_structure": "a calculated one from the Alexandria database"}, "values": {"r²SCAN_gap_without_the_coupling_eV": 2.72, "r²SCAN_gap_with_the_coupling_eV": 2.71, "valence_top_at": "near k = (0.24, 0.24, 0.4)", "conduction_bottom_at": "Γ", "valence_spin_splitting_meV": 0, "valence_spin_splitting_coefficient_α_eV_Å": 0, "conduction_spin_splitting_meV": 0, "conduction_spin_splitting_coefficient_α_eV_Å": 0}, "ground_state": {"method": "r²SCAN", "program": "dft", "energy_above_hull_meV_per_atom": 30, "magnetic_order": "none"}, "notes_on_the_results": {"notes": ["Without the coupling, neither edge is a threefold level that lies clear of the other bands, so no split-off energy is given.", "The remaining notes are on the crystal's structure and ground state.", "The crystal lies 30 meV per atom above another structure of this formula, a measured one (COD 2013696) in space group Pnma."]}, "run_times": {"this_property": ["r²SCAN+SOC single point with band energies (10 atoms, 72 k-points, with a search for the band edges over many further k-points): 9 s on 16 vCPUs (AMD EPYC)."]}}